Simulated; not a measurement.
{"material": "amorphous Mg₀.₇P₀.₃O₁.₄₅ on 4H-SiC", "family": "amorphous insulators on GaN and silicon carbide", "design": {"channel": "4H-SiC", "host": "Mg", "guest": "P", "share": 0.3, "nitrogen": 0}, "what": "one cell of amorphous Mg₀.₇P₀.₃O₁.₄₅", "formula": "Mg33O68P14", "method": "Quenched from the melt with the learned potential PET-MAD, which also gave the vibrations, and relaxed with its cell in r²SCAN (our DFT code). The gap with vibrations is from one snapshot, so its difference from the gap at rest is noisy. A gap is at Γ. It passes over one filled level for every 20 anions, and up to as many empty ones that are spread over fewer than ten atoms. The optical permittivity is from r²SCAN in VASP.", "check_against_measurements": {"summary": "Barriers for holes were compared with 18 photoemission values from three groups, mostly of simple oxides on GaN. A change of insulator within one group's values was 0.63 eV off, against 1.03 eV for predicting no change, but among the metal oxides alone it was hardly better than predicting no change. Barriers for electrons failed the same check (1.6 eV off, no better than no change), and oxynitrides, the interface's own dipole and the other properties are unchecked.", "properties": {"barrier for holes": {"bar": "missed, with an error in a change of 0.63 eV, where 0.5 was allowed and predicting no change gives 1.03", "least_change_taken_as_resolved": "0.65 eV"}}, "failed": {"barrier for electrons": "an error in a change of 1.63 eV, against a bar of 0.50 and 1.60 for predicting no change"}}, "known_limit": "Against 12 measured cases on GaN and SiC, ten of this method's conduction edges were within about 0.8 eV, as often high as low. MgO's was about 3 eV too low, and that of an oxide of Al and Ti 1.5 eV too high. So a change in the barrier for electrons between insulators was no better than predicting none.", "caveats": ["By our own rule, a cell is partly crystallised if its cations' strongest Bragg peak is over half a perfect crystal's. Glassy ones have 0.15 to 0.4 of it, and some lie between.", "The hybrid's gaps of these glasses can miss those of real films by about 2 eV either way. Silica's is 9.9 eV against a measured 8.9 (Afanas'ev and Stesmans, 2000), and MgO's barriers on GaN are 2.3 eV for holes and 0.1 for electrons, against a measured 1.2 and 2.8 (Supardan and colleagues, 2019)."], "quench_ps": 14.7, "partly_crystallised": false, "density_g_cm3": 2.705, "optical_permittivity_zz": 2.446, "gap_ev": {"r2scan": 4.395, "hse06": 5.447, "dielectric_dependent_pbe0": 7.739, "dielectric_dependent_pbe0_with_vibrations": 7.559}, "cations": {"Mg": {"anions_around": 4.758, "median_bond_angstrom": 2.012}, "P": {"anions_around": 4.0, "median_bond_angstrom": 1.539}}, "largest_force_left_ev_angstrom": 0.038, "structure_from_learned_potential": {"lattice_angstrom": [[11.328, 0.0, 0.0], [0.0, 11.328, 0.0], [0.0, 0.0, 11.328]], "sites_fractional": [["O", 0.2099, 0.9113, 0.0091], ["Mg", 0.9948, 0.9119, 0.6546], ["O", 0.8058, 0.4168, 0.7769], ["O", 0.7421, 0.9537, 0.9581], ["Mg", 0.0233, 0.1214, 0.8377], ["O", 0.8555, 0.1633, 0.8583], ["P", 0.4205, 0.7274, 0.2322], ["P", 0.5987, 0.0992, 0.5955], ["Mg", 0.0479, 0.1324, 0.5487], ["O", 0.4127, 0.4115, 0.5773], ["O", 0.3529, 0.1872, 0.7543], ["Mg", 0.2972, 0.764, 0.0223], ["O", 0.3112, 0.3988, 0.7994], ["P", 0.7726, 0.6852, 0.1092], ["O", 0.0884, 0.0543, 0.6995], ["P", 0.0488, 0.3793, 0.5611], ["Mg", 0.3149, 0.7563, 0.509], ["Mg", 0.2332, 0.9798, 0.6573], ["O", 0.35, 0.0449, 0.3149], ["P", 0.4109, 0.8161, 0.7762], ["O", 0.718, 0.6956, 0.2319], ["O", 0.2432, 0.3872, 0.1268], ["O", 0.8039, 0.551, 0.0885], ["O", 0.4863, 0.6128, 0.254], ["O", 0.279, 0.4803, 0.3495], ["P", 0.1316, 0.9988, 0.0721], ["O", 0.6055, 0.4707, 0.0222], ["O", 0.5209, 0.5701, 0.8094], ["Mg", 0.1376, 0.3997, 0.7834], ["O", 0.2025, 0.1139, 0.1003], ["O", 0.7883, 0.6101, 0.4472], ["Mg", 0.5897, 0.9157, 0.0369], ["O", 0.0982, 0.5791, 0.2682], ["O", 0.6327, 0.403, 0.6214], ["O", 0.8054, 0.9703, 0.3268], ["O", 0.5947, 0.9897, 0.5125], ["O", 0.287, 0.7102, 0.2011], ["Mg", 0.8169, 0.7896, 0.3379], ["P", 0.3842, 0.2903, 0.8362], ["O", 0.467, 0.7887, 0.1162], ["O", 0.566, 0.4027, 0.4104], ["Mg", 0.8379, 0.8204, 0.8981], ["Mg", 0.0483, 0.7501, 0.187], ["O", 0.9366, 0.7015, 0.5914], ["Mg", 0.2279, 0.5539, 0.1338], ["Mg", 0.4212, 0.4042, 0.0611], ["P", 0.7181, 0.0495, 0.2539], ["O", 0.7314, 0.143, 0.5895], ["O", 0.2984, 0.074, 0.5321], ["O", 0.9442, 0.2939, 0.5445], ["O", 0.073, 0.4434, 0.4394], ["Mg", 0.3417, 0.5662, 0.8408], ["O", 0.9944, 0.4849, 0.9597], ["O", 0.5109, 0.1899, 0.5599], ["Mg", 0.5691, 0.6628, 0.6756], ["Mg", 0.3199, 0.3383, 0.2706], ["O", 0.1561, 0.5677, 0.8408], ["O", 0.7886, 0.1117, 0.1608], ["O", 0.6882, 0.4236, 0.2228], ["O", 0.2943, 0.2404, 0.4029], ["Mg", 0.4595, 0.0618, 0.8359], ["Mg", 0.8979, 0.3343, 0.9026], ["O", 0.5306, 0.8144, 0.8378], ["Mg", 0.5926, 0.2893, 0.2867], ["Mg", 0.8473, 0.077, 0.0099], ["O", 0.154, 0.3042, 0.6008], ["O", 0.7867, 0.3393, 0.0384], ["O", 0.1733, 0.8451, 0.5713], ["O", 0.516, 0.3095, 0.8414], ["P", 0.5342, 0.4457, 0.5359], ["O", 0.6572, 0.1392, 0.3345], ["P", 0.2686, 0.1071, 0.4031], ["O", 0.6181, 0.964, 0.2141], ["Mg", 0.5345, 0.6361, 0.9721], ["Mg", 0.1746, 0.2734, 0.0236], ["O", 0.5451, 0.5823, 0.5219], ["P", 0.8053, 0.6935, 0.5521], ["P", 0.7178, 0.4375, 0.0923], ["O", 0.0785, 0.9382, 0.1823], ["O", 0.8586, 0.9066, 0.7509], ["Mg", 0.3475, 0.2509, 0.5791], ["O", 0.187, 0.6345, 0.4677], ["Mg", 0.3904, 0.1347, 0.0998], ["Mg", 0.7837, 0.9873, 0.5075], ["O", 0.7441, 0.6535, 0.6675], ["Mg", 0.8906, 0.5658, 0.7371], ["O", 0.9863, 0.7959, 0.3415], ["Mg", 0.6279, 0.4341, 0.8017], ["O", 0.3705, 0.5713, 0.0139], ["O", 0.3225, 0.7426, 0.8476], ["O", 0.3458, 0.2596, 0.964], ["O", 0.8862, 0.7557, 0.1001], ["Mg", 0.0067, 0.9707, 0.3435], ["O", 0.1146, 0.6635, 0.0347], ["O", 0.5919, 0.0585, 0.7265], ["Mg", 0.0624, 0.7505, 0.4843], ["O", 0.4235, 0.7614, 0.6498], ["O", 0.4248, 0.8041, 0.3486], ["O", 0.9604, 0.6785, 0.8636], ["O", 0.4567, 0.2789, 0.1835], ["P", 0.1639, 0.5369, 0.3772], ["O", 0.0241, 0.4696, 0.6575], ["O", 0.1345, 0.0901, 0.3868], ["Mg", 0.632, 0.5624, 0.3451], ["O", 0.9522, 0.9964, 0.5083], ["O", 0.7601, 0.8129, 0.5062], ["Mg", 0.7828, 0.3095, 0.6364], ["O", 0.0749, 0.2782, 0.8845], ["O", 0.6898, 0.7208, 0.0086], ["O", 0.0243, 0.0378, 0.9943], ["Mg", 0.5028, 0.9674, 0.3571], ["O", 0.3617, 0.941, 0.7613], ["P", 0.0546, 0.5994, 0.9268], ["Mg", 0.7534, 0.0324, 0.7995], ["O", 0.4763, 0.0352, 0.9985]]}, "structure_after_r2scan": {"lattice_angstrom": [[11.131, 0.077, -0.01], [0.077, 11.729, 0.244], [-0.01, 0.244, 10.932]], "sites_fractional": [["O", 0.2454, 0.9384, 0.0194], ["Mg", 0.9934, 0.9085, 0.7102], ["O", 0.7822, 0.4072, 0.7765], ["O", 0.7424, 0.9456, 0.9475], ["Mg", 0.0445, 0.144, 0.8308], ["O", 0.8678, 0.1482, 0.8549], ["P", 0.4285, 0.7297, 0.2315], ["P", 0.6156, 0.1108, 0.5815], ["Mg", 0.0581, 0.0954, 0.548], ["O", 0.3652, 0.3837, 0.5613], ["O", 0.3742, 0.2055, 0.7484], ["Mg", 0.2971, 0.7815, 0.023], ["O", 0.2932, 0.4005, 0.8131], ["P", 0.7898, 0.6724, 0.1096], ["O", 0.1065, 0.0409, 0.7127], ["P", 0.0031, 0.3788, 0.5439], ["Mg", 0.3292, 0.7157, 0.5207], ["Mg", 0.2435, 0.9503, 0.6534], ["O", 0.3715, 0.0429, 0.3076], ["P", 0.4407, 0.8216, 0.7792], ["O", 0.7315, 0.6809, 0.2371], ["O", 0.2356, 0.3885, 0.1174], ["O", 0.8246, 0.541, 0.0999], ["O", 0.4932, 0.6162, 0.2515], ["O", 0.274, 0.4856, 0.336], ["P", 0.1467, 0.0053, 0.0797], ["O", 0.6233, 0.4698, 0.0277], ["O", 0.526, 0.578, 0.8211], ["Mg", 0.1195, 0.4357, 0.8094], ["O", 0.1966, 0.1165, 0.1318], ["O", 0.7056, 0.5978, 0.5024], ["Mg", 0.596, 0.9241, 0.046], ["O", 0.0925, 0.5819, 0.2555], ["O", 0.5779, 0.4215, 0.6379], ["O", 0.8325, 0.9883, 0.3467], ["O", 0.6182, 0.9979, 0.5135], ["O", 0.2924, 0.716, 0.2004], ["Mg", 0.8166, 0.8107, 0.3132], ["P", 0.3647, 0.2918, 0.8495], ["O", 0.4778, 0.79, 0.1102], ["O", 0.5405, 0.4221, 0.4151], ["Mg", 0.7384, 0.8156, 0.8374], ["Mg", 0.0584, 0.7454, 0.1896], ["O", 0.916, 0.6574, 0.5779], ["Mg", 0.2363, 0.5535, 0.133], ["Mg", 0.4328, 0.4013, 0.0618], ["P", 0.7417, 0.0503, 0.2553], ["O", 0.7443, 0.1599, 0.5878], ["O", 0.3201, 0.0572, 0.5319], ["O", 0.8708, 0.3835, 0.5138], ["O", 0.0723, 0.4354, 0.4291], ["Mg", 0.351, 0.5705, 0.8472], ["O", 0.9754, 0.5793, 0.879], ["O", 0.5316, 0.198, 0.5182], ["Mg", 0.5676, 0.631, 0.6599], ["Mg", 0.306, 0.3384, 0.2728], ["O", 0.179, 0.5982, 0.8124], ["O", 0.8133, 0.0915, 0.1471], ["O", 0.6957, 0.4179, 0.2392], ["O", 0.2854, 0.2215, 0.3977], ["Mg", 0.4546, 0.0677, 0.8425], ["Mg", 0.8736, 0.307, 0.8966], ["O", 0.5594, 0.8322, 0.8474], ["Mg", 0.5827, 0.2878, 0.3113], ["Mg", 0.8718, 0.0376, 0.9998], ["O", 0.0536, 0.2586, 0.5636], ["O", 0.8039, 0.3377, 0.0548], ["O", 0.2035, 0.8178, 0.5722], ["O", 0.4882, 0.3294, 0.8954], ["P", 0.4784, 0.4481, 0.5376], ["O", 0.6689, 0.1435, 0.312], ["P", 0.2805, 0.0906, 0.3984], ["O", 0.6528, 0.9481, 0.2307], ["Mg", 0.5371, 0.6362, 0.9906], ["Mg", 0.1577, 0.2691, 0.0399], ["O", 0.4499, 0.5779, 0.5397], ["P", 0.7823, 0.6881, 0.5614], ["P", 0.7344, 0.434, 0.1057], ["O", 0.0834, 0.9282, 0.1769], ["O", 0.8179, 0.9194, 0.7144], ["Mg", 0.3642, 0.222, 0.5696], ["O", 0.173, 0.6234, 0.4689], ["Mg", 0.3919, 0.1342, 0.1167], ["Mg", 0.8038, 0.9556, 0.5368], ["O", 0.7356, 0.6869, 0.6973], ["Mg", 0.8855, 0.5409, 0.7296], ["O", 0.9869, 0.7885, 0.3439], ["Mg", 0.6131, 0.4355, 0.8317], ["O", 0.3799, 0.5612, 0.0244], ["O", 0.3566, 0.7476, 0.8599], ["O", 0.3085, 0.2241, 0.9571], ["O", 0.8992, 0.7456, 0.1057], ["Mg", 0.0197, 0.9506, 0.3481], ["O", 0.1333, 0.6835, 0.013], ["O", 0.586, 0.0852, 0.7188], ["Mg", 0.0588, 0.7535, 0.5045], ["O", 0.4578, 0.7698, 0.6533], ["O", 0.4401, 0.8005, 0.3478], ["O", 0.0436, 0.7789, 0.8203], ["O", 0.4517, 0.2813, 0.1929], ["P", 0.1547, 0.536, 0.3729], ["O", 0.0271, 0.4488, 0.6571], ["O", 0.1484, 0.0584, 0.3873], ["Mg", 0.6354, 0.5552, 0.3387], ["O", 0.9807, 0.9485, 0.5292], ["O", 0.7606, 0.7994, 0.4868], ["Mg", 0.7389, 0.3348, 0.6186], ["O", 0.0543, 0.3011, 0.8965], ["O", 0.704, 0.7029, 0.0034], ["O", 0.049, 0.0459, 0.9854], ["Mg", 0.5191, 0.9524, 0.3645], ["O", 0.3807, 0.9402, 0.7628], ["P", 0.0804, 0.6653, 0.8808], ["Mg", 0.748, 0.0489, 0.7943], ["O", 0.4923, 0.0508, 0.0107]]}, "run_times": ["r²SCAN and HSE06 on the channel's crystal in our DFT code (8 atoms): 8 s on 16 vCPUs (Intel Xeon).", "melt, quench and vibrations of the glass with PET-MAD, 6 runs (115 atoms): 2,301 to 2,423 s each on 4 vCPUs (AMD EPYC).", "r²SCAN relaxation of the glass in our DFT code, 6 runs (115 atoms): 158 to 1,501 s each on 16 vCPUs (Intel Xeon).", "levels of the glass in our DFT code, once with HSE06 and twice with dielectric-dependent PBE0, 6 runs (115 atoms): 297 to 558 s each on 16 vCPUs (Intel Xeon).", "melt and quench of the insulator on the channel with PET-MAD, 10 runs (293 atoms): 1,049 to 2,236 s each on 16 vCPUs (AMD EPYC).", "r²SCAN relaxation of the stack in our DFT code, 10 runs (389 atoms): 240 to 535 s each on 16 vCPUs (Intel Xeon)."]}